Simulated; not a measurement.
{"formula": "RbMgF3", "space_group": "P6_3/mmc", "property": "orbital make-up of the electronic states", "method": {"name": "r²SCAN, with Löwdin's projections of the states", "program": "our DFT code", "known_error": "In our tests on 61 crystals, our DFT code and VASP agreed within 0.05 eV on a centre and 1 point on a share nine times in ten, but another choice of orbitals often changes a share by 10 to 60% of itself, and typically moves a centre by 0.1 eV, or by 0.3 for an early metal's d and 0.7 for a metal's p."}, "notes": ["Our DFT code projects the states on free atoms' orbitals, made orthogonal by Löwdin's method, and our own script averages over energy, so counts and shares are approximate.", "A shell's centre is the mean energy of the middle 80% of its filled states, over all its element's atoms, and its marks are the means around their 10% and 90% points. Its count includes its share of the bonds, so a formally empty shell has one too.", "What a shell has below the lowest energy that is counted, as in the 2s bands of N, O and F, is left out, so its count can be short.", "Energies are from the valence-band top, and states are counted down to −12 eV, or −17 for Rb 4p. A shell may have gaps between its marks, so its centre is a mean and needn't be a level. Weight in a distant band can pull a mark far out, and the centre too.", "The shares of the highest filled and the lowest empty state are means over any states that are degenerate with them. Those within 0.3 eV can differ, since a flatter band nearby can outweigh that state.", "These states are calculated without spin–orbit coupling, which would split Rb 4p.", "The remaining notes are on the crystal's structure and ground state.", "The gap of a halide in r²SCAN is typically 25 to 35% too narrow, by our tests."], "caution": "Some of these results are doubtful; see the notes after them.", "structure": {"cell": {"a": 5.827, "c": 14.191}, "sites": [["Rb", "2b", 0, 0, 0.25], ["Rb", "4f", "1/3", "2/3", 0.0977], ["Mg", "2a", 0, 0, 0], ["Mg", "4f", "1/3", "2/3", 0.6528], ["F", "6h", 0.5202, 0.0404, 0.25], ["F", "12k", 0.1659, 0.3318, 0.5797]], "relaxed_in": "r²SCAN", "starting_structure": "a calculated one from the Materials Project"}, "values": {"filled_shells": {"Rb 4p": {"electrons_per_atom": 6.0, "centre_eV": -6.58, "lower_mark_eV": -6.8, "upper_mark_eV": -6.0}, "F 2p": {"electrons_per_atom": 5.8, "centre_eV": -1.2, "lower_mark_eV": -2.5, "upper_mark_eV": -0.3}}, "shares_within_0.3_eV_of_the_valence_band_top_percent": {"F 2p": 98, "the rest": 2}, "shares_within_0.3_eV_of_the_conduction_band_bottom_percent": {"F 2p": 1, "the rest": 99}, "shares_of_the_highest_filled_state_percent": {"F 2p": 100}, "shares_of_the_lowest_empty_state_percent": {"the rest": 100}}, "ground_state": {"method": "r²SCAN", "program": "our DFT code", "energy_above_hull_meV_per_atom": 0, "magnetic_order": "none"}, "notes_on_the_results": {"notes": ["The highest energy at which Rb 4p holds most of the states is −6.32 eV, and the next band begins 2.70 eV above that.", "The rest of the states lies in shells that aren't named, such as most elements' outer s, or in no orbital, as between the atoms. At the conduction-band bottom it is so large that the named shells are a poor description. Most metals' empty p shells aren't projected on, so their neighbours' counts and shares take in part of that weight."]}, "run_times": {"this_property": ["Our DFT code, r²SCAN single point with density of states (30 atoms, 75 k-points, 484-point k-mesh for the density of states): 18 s on 16 vCPUs (AMD EPYC)."]}}